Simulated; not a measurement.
{"material": "amorphous SiO₂/largely crystalline HfO₂ with an oxide layer of 50% Dy and 50% Pr", "family": "dipole layers between amorphous silica and largely crystalline hafnia", "design": {"dopant": "Pr", "codopant": "Dy", "share": 50}, "added_cations_1e14_per_cm2": {"Dy": 3.63, "Pr": 3.63}, "method": "Learned potentials made this structure. NEP89 quenched the two films, and PET-MAD relaxed them, and then, with every mass set to 25 u, melted the middle of the stack at 5000 K, held it at 3200 K for 4.5 ps, cooled it to 1400 K in 9 ps and then to 100 K, and relaxed it. r²SCAN in our DFT code at 500 eV (PAW, Γ point, dipole correction) then relaxed it for up to 12 steps, towards 0.12 eV/Å. Atoms tagged 0 stayed where the potentials put them, and those tagged 2 moved as one body. The undoped stacks' and crystalline oxides' values were calculated beforehand in our DFT code, with the same PAW files. A threshold shift is the vacuum step of a blank, which is the same stack with a layer of HfO₂, less this stack's. The learned potential is poor for open 4f shells, so it melted Y in place of Dy, and only the DFT relaxation tells the two apart. There Dy is trivalent, with its 4f electrons held in the core, so their levels are left out of the gap. The learned potential is poor for open 4f shells, so it melted La in place of Pr, and only the DFT relaxation tells the two apart. There Pr is trivalent, with its 4f electrons held in the core, so their levels are left out of the gap.", "check_against_measurements": "This method missed its check: for six elements, differences between mean shifts were 0.32 V off, where 0.25 was allowed and predicting no change gives 0.44. That supports a large change's direction, and not its size. The other quantities are unchecked. Measured with Dy alone, in other stacks: about −0.25 V from a 1 nm cap, of which an unknown share reached the interface (Van Elshocht et al., Journal of Vacuum Science and Technology B 27, 209, 2009). No measured shift was compared for Pr.", "limits": "There is no silicon channel, gate metal or fixed charge, and the layer was put at the interface by hand. The potentials have no explicit long-range electrostatics. PET-MAD's energies favour large dipoles more than r²SCAN's do, so it probably exaggerates differences between layers. The slab's free faces can set its gap. The melt's height is fixed by an assumed volume for each oxide, which the added thickness mostly repeats.", "note": "This is one small glass. Its step scatters from glass to glass by 0.6 to 1.2 V, depending on the layer, so only the mean of many is a prediction. A state's shares are as our DFT code divides it among the atoms, and another division would give other shares.", "caution": "Some of these results are doubtful; see the notes after them.", "zero_of_the_shifts": "The blank only adds HfO₂ to HfO₂, which should shift nothing, yet its vacuum step lies 0.26 ± 0.05 V from that of the stack with no layer, for an unknown cause. So the zero of these shifts is unsure by about that much, and those from the blank were mostly more negative than the measured ones.", "threshold_shift_of_all_cells_V": {"mean": -0.549, "standard_error": 0.068, "cells": 128, "mean_from_the_stack_with_no_layer": -0.284}, "r2SCAN": {"vacuum_step_hafnia_less_silica_eV": 1.336, "slab_gap_eV": 2.734, "highest_filled_state_shares": {"O": 0.95, "Si": 0.0, "Hf": 0.04, "Pr": 0.0, "Dy": 0.0}, "lowest_empty_state_shares": {"O": 0.65, "Si": 0.35, "Hf": 0.0, "Pr": 0.0, "Dy": 0.0}, "threshold_shift_V": -2.07, "largest_force_left_eV_per_angstrom": 0.103, "dopants": {"Dy": {"effective_coordination_number": 5.2, "oxygen_bond_angstrom": 2.266, "share_of_its_oxygens_on_Si": 0.52, "share_of_its_oxygens_on_Hf": 0.38}, "Pr": {"effective_coordination_number": 5.44, "oxygen_bond_angstrom": 2.427, "share_of_its_oxygens_on_Si": 0.3, "share_of_its_oxygens_on_Hf": 0.55}}, "Si_O_Si_bridges": 41, "oxygens_on_one_Si": 13, "O_O_bonds": 0}, "structure_from_the_learned_potentials": {"cell_angstrom": [10.5, 10.5, 30.0], "elements": "O O Si O O O O O O O Si O O O Si Si O O Si Si O O Si Si O O Si O Si Si O Si Si Si Si Si O Si Si O Si O Si O O O O O Si O O O O O O Si O O O O O O O Si O O Si O O O O O O Hf Hf Hf O O O Hf O O O O O Hf O O O Hf Hf Hf O O O Hf O O O O O Hf O O O O O O O Hf O O O O Hf O Hf O O Hf Hf O O O Hf O O O O O Hf O Hf Hf Hf Hf O Hf O O O Hf O Hf Pr O O O Pr Pr Dy O O Dy O O Dy O O O Dy O O Pr", "tags": "10100010110100101111011010000011100011111111101011110000100000100001011122112221211122111112122221211212212122121111121221112222222111121112222111111111111111111111", "positions_angstrom": [[8.57, 8.732, 10.358], [10.096, 2.97, 6.387], [1.199, 10.071, 11.536], [10.276, 7.886, 8.51], [8.275, 9.634, 7.867], [0.673, 5.413, 7.628], [8.366, 5.168, 10.54], [6.567, 9.819, 5.722], [1.286, 6.21, 10.015], [2.659, 9.823, 12.183], [7.968, 6.648, 6.736], [6.182, 3.65, 16.628], [10.433, 0.871, 7.931], [6.603, 4.826, 8.728], [8.863, 7.438, 14.372], [10.237, 1.318, 6.377], [3.535, 3.407, 16.914], [9.636, 2.409, 13.632], [9.535, 1.495, 12.306], [1.656, 5.041, 11.077], [8.426, 7.992, 5.88], [3.757, 1.442, 11.186], [5.061, 2.641, 17.089], [3.906, 7.888, 8.286], [4.356, 7.275, 12.373], [9.047, 0.356, 5.752], [1.273, 0.52, 8.762], [5.052, 3.951, 6.906], [8.095, 9.594, 6.254], [8.754, 8.41, 8.818], [8.443, 7.831, 12.779], [4.991, 8.012, 11.145], [3.185, 2.463, 10.086], [2.573, 0.771, 6.222], [4.541, 2.48, 7.357], [5.128, 10.182, 6.387], [5.279, 9.604, 11.466], [2.738, 4.055, 15.599], [9.066, 9.022, 11.927], [7.422, 7.377, 15.117], [7.166, 5.924, 9.793], [1.086, 4.306, 15.904], [4.153, 0.14, 12.099], [2.8, 3.98, 10.575], [1.815, 5.544, 12.58], [2.347, 10.496, 7.658], [4.531, 0.55, 13.557], [4.578, 6.407, 8.137], [9.37, 3.822, 10.385], [0.209, 4.19, 11.236], [6.284, 7.01, 10.529], [8.887, 2.451, 11.086], [7.896, 7.128, 8.305], [5.435, 1.147, 7.069], [3.135, 2.264, 6.561], [9.962, 4.317, 7.349], [8.693, 0.082, 12.293], [4.354, 2.448, 8.964], [2.32, 7.533, 8.047], [6.473, 6.124, 6.379], [8.878, 5.3, 6.626], [1.109, 0.936, 5.542], [4.061, 8.245, 9.824], [0.96, 6.769, 8.522], [9.624, 3.639, 8.796], [4.681, 8.892, 7.272], [5.628, 5.337, 7.529], [1.807, 1.905, 9.42], [3.78, 10.468, 5.463], [0.196, 8.899, 12.006], [3.393, 5.476, 15.277], [1.159, 9.928, 9.913], [5.789, 5.654, 22.526], [7.044, 2.152, 24.108], [8.616, 3.872, 19.182], [6.099, 2.174, 20.435], [8.512, 5.656, 22.713], [5.79, 2.153, 22.526], [5.752, 0.403, 24.483], [0.168, 5.744, 17.15], [5.75, 7.409, 24.482], [4.744, 9.462, 18.699], [10.018, 2.145, 18.788], [2.034, 9.473, 18.594], [0.497, 3.905, 24.474], [9.628, 7.405, 23.001], [7.398, 5.655, 18.819], [9.923, 7.429, 20.899], [7.514, 2.145, 18.882], [3.312, 0.39, 19.25], [8.597, 0.371, 19.135], [7.046, 9.151, 24.108], [7.151, 7.401, 20.631], [3.264, 2.155, 22.722], [5.792, 9.15, 22.524], [9.626, 3.904, 23.0], [0.498, 0.404, 24.475], [7.117, 3.941, 20.63], [8.514, 9.154, 22.714], [4.586, 3.817, 20.881], [7.391, 9.106, 18.76], [4.376, 7.407, 23.012], [1.936, 0.349, 20.749], [8.193, 7.403, 24.531], [2.938, 3.905, 24.534], [4.681, 7.441, 20.834], [5.75, 3.907, 24.483], [3.736, 9.034, 15.596], [8.191, 3.905, 24.526], [1.789, 9.153, 24.108], [9.865, 3.795, 20.84], [0.496, 7.404, 24.475], [9.869, 8.607, 14.806], [9.941, 9.113, 18.96], [5.915, 5.706, 20.384], [4.565, 5.442, 18.902], [0.771, 2.119, 20.409], [0.54, 5.649, 22.518], [1.928, 7.373, 20.264], [1.79, 5.652, 24.106], [7.045, 5.655, 24.108], [9.94, 5.674, 19.098], [4.603, 0.477, 20.843], [7.109, 0.357, 20.598], [9.627, 0.405, 23.002], [3.262, 9.157, 22.722], [2.937, 0.405, 24.537], [3.262, 5.656, 22.72], [0.536, 2.152, 22.52], [8.193, 0.403, 24.529], [4.378, 0.405, 23.013], [9.883, 0.451, 20.814], [8.631, 7.432, 19.239], [0.87, 9.102, 20.39], [5.951, 9.102, 20.35], [4.378, 3.907, 23.011], [9.087, 4.255, 17.109], [3.291, 3.896, 19.202], [1.918, 3.923, 20.702], [0.539, 9.15, 22.52], [8.51, 2.154, 22.714], [1.791, 2.154, 24.106], [2.936, 7.405, 24.535], [0.892, 5.69, 20.464], [9.922, 2.034, 16.312], [9.14, 7.143, 17.221], [2.542, 2.92, 14.472], [2.249, 2.093, 18.91], [3.385, 7.392, 18.095], [2.94, 7.412, 14.218], [0.133, 9.156, 16.748], [9.609, 5.948, 14.449], [1.384, 7.263, 16.598], [0.362, 4.343, 13.735], [0.573, 1.025, 11.929], [4.895, 1.161, 16.476], [7.08, 5.708, 16.611], [5.568, 7.233, 17.074], [8.844, 0.219, 17.07], [1.089, 0.522, 15.996], [3.158, 0.731, 15.202], [4.842, 2.346, 18.742], [1.846, 5.267, 18.484], [6.136, 9.208, 16.448]]}, "structure_after_r2SCAN": {"cell_angstrom": [10.5, 10.5, 30.0], "elements": "O O Si O O O O O O O Si O O O Si Si O O Si Si O O Si Si O O Si O Si Si O Si Si Si Si Si O Si Si O Si O Si O O O O O Si O O O O O O Si O O O O O O O Si O O Si O O O O O O Hf Hf Hf O O O Hf O O O O O Hf O O O Hf Hf Hf O O O Hf O O O O O Hf O O O O O O O Hf O O O O Hf O Hf O O Hf Hf O O O Hf O O O O O Hf O Hf Hf Hf Hf O Hf O O O Hf O Hf Pr O O O Pr Pr Dy O O Dy O O Dy O O O Dy O O Pr", "tags": "10100010110100101111011010000011100011111111101011110000100000100001011122112221211122111112122221211212212122121111121221112222222111121112222111111111111111111111", "positions_angstrom": [[8.534, 8.734, 10.339], [10.096, 2.97, 6.387], [1.131, 10.038, 11.533], [10.276, 7.886, 8.51], [8.275, 9.634, 7.867], [0.673, 5.413, 7.628], [8.335, 5.115, 10.557], [6.567, 9.819, 5.722], [1.268, 6.178, 10.004], [2.587, 9.822, 12.194], [7.968, 6.648, 6.736], [5.997, 3.474, 16.482], [10.433, 0.871, 7.931], [6.603, 4.826, 8.728], [8.708, 7.316, 14.296], [10.237, 1.318, 6.377], [3.354, 3.026, 16.658], [9.491, 2.321, 13.599], [9.427, 1.425, 12.268], [1.613, 5.007, 11.08], [8.426, 7.992, 5.88], [3.727, 1.375, 11.126], [4.933, 2.412, 16.954], [3.906, 7.888, 8.286], [4.236, 7.174, 12.315], [9.047, 0.356, 5.752], [1.273, 0.52, 8.762], [5.052, 3.951, 6.906], [8.095, 9.594, 6.254], [8.754, 8.41, 8.818], [8.328, 7.733, 12.686], [4.93, 7.976, 11.173], [3.171, 2.452, 10.086], [2.573, 0.771, 6.222], [4.541, 2.48, 7.357], [5.128, 10.182, 6.387], [5.22, 9.548, 11.549], [2.595, 3.817, 15.408], [8.999, 8.958, 11.933], [7.257, 7.286, 15.014], [7.13, 5.887, 9.847], [0.969, 4.125, 15.777], [4.091, 0.118, 12.12], [2.784, 3.963, 10.59], [1.69, 5.518, 12.58], [2.347, 10.496, 7.658], [4.467, 0.622, 13.539], [4.578, 6.407, 8.137], [9.334, 3.771, 10.381], [0.191, 4.11, 11.193], [6.244, 6.983, 10.538], [8.811, 2.401, 11.044], [7.896, 7.128, 8.305], [5.435, 1.147, 7.069], [3.135, 2.264, 6.561], [9.962, 4.317, 7.349], [8.597, 0.014, 12.282], [4.354, 2.448, 8.964], [2.32, 7.533, 8.047], [6.473, 6.124, 6.379], [8.878, 5.3, 6.626], [1.109, 0.936, 5.542], [4.077, 8.273, 9.806], [0.96, 6.769, 8.522], [9.624, 3.639, 8.796], [4.681, 8.892, 7.272], [5.628, 5.337, 7.529], [1.799, 1.921, 9.381], [3.78, 10.468, 5.463], [0.13, 8.854, 11.964], [3.324, 5.205, 15.138], [1.166, 9.92, 9.901], [5.57, 5.435, 22.363], [6.825, 1.933, 23.944], [8.42, 3.665, 19.01], [5.905, 1.965, 20.284], [8.293, 5.437, 22.549], [5.57, 1.934, 22.362], [5.533, 0.184, 24.319], [0.01, 5.544, 17.022], [5.531, 7.19, 24.318], [4.536, 9.252, 18.536], [9.822, 1.926, 18.613], [1.814, 9.245, 18.449], [0.278, 3.686, 24.311], [9.409, 7.186, 22.837], [7.205, 5.458, 18.638], [9.714, 7.217, 20.732], [7.311, 1.938, 18.713], [3.084, 0.159, 19.12], [8.391, 0.16, 18.972], [6.827, 8.932, 23.944], [6.95, 7.189, 20.463], [3.045, 1.936, 22.558], [5.573, 8.931, 22.361], [9.407, 3.686, 22.836], [0.279, 0.185, 24.311], [6.923, 3.738, 20.45], [8.295, 8.935, 22.55], [4.385, 3.59, 20.72], [7.173, 8.887, 18.582], [4.157, 7.188, 22.849], [1.726, 0.125, 20.61], [7.974, 7.184, 24.367], [2.719, 3.686, 24.371], [4.468, 7.229, 20.628], [5.531, 3.688, 24.319], [3.6, 8.97, 15.421], [7.972, 3.686, 24.363], [1.57, 8.934, 23.944], [9.66, 3.572, 20.662], [0.277, 7.185, 24.311], [9.743, 8.475, 14.681], [9.729, 8.911, 18.804], [5.72, 5.49, 20.221], [4.376, 5.202, 18.743], [0.561, 1.904, 20.258], [0.321, 5.43, 22.355], [1.713, 7.158, 20.121], [1.571, 5.433, 23.943], [6.826, 5.436, 23.944], [9.739, 5.463, 18.948], [4.4, 0.26, 20.676], [6.911, 0.14, 20.425], [9.408, 0.186, 22.838], [3.042, 8.938, 22.558], [2.718, 0.186, 24.373], [3.043, 5.437, 22.557], [0.318, 1.934, 22.356], [7.974, 0.184, 24.366], [4.159, 0.186, 22.85], [9.676, 0.241, 20.642], [8.438, 7.221, 19.077], [0.647, 8.885, 20.245], [5.747, 8.889, 20.198], [4.159, 3.688, 22.847], [8.959, 4.053, 16.934], [3.092, 3.677, 19.071], [1.717, 3.706, 20.557], [0.32, 8.931, 22.356], [8.291, 1.935, 22.55], [1.572, 1.935, 23.943], [2.717, 7.186, 24.372], [0.687, 5.471, 20.322], [9.7, 1.825, 16.178], [9.007, 6.95, 17.065], [2.306, 2.771, 14.217], [2.064, 1.874, 18.776], [3.201, 7.175, 18.038], [2.828, 7.195, 14.232], [0.013, 8.982, 16.642], [9.427, 5.814, 14.313], [1.273, 7.055, 16.4], [0.225, 4.223, 13.683], [0.466, 0.984, 11.875], [4.871, 0.911, 16.368], [6.836, 5.552, 16.462], [5.295, 6.998, 16.887], [8.625, -0.008, 16.897], [0.956, 0.375, 15.919], [3.026, 0.612, 15.162], [4.654, 2.16, 18.586], [1.661, 5.061, 18.338], [5.938, 9.067, 16.394]]}, "notes_on_the_results": {"known_limit": "Where our DFT code holds a lanthanide's 4f shell in the core, it uses pslibrary's PAW files with an added f projector. That projector was set by agreement with VASP, so a repeat in VASP isn't wholly independent. "}, "run_times": ["melt and quench of 2 cells with the learned potential PET-MAD, 64 runs (164 atoms): 3,172 to 6,674 s each on 4 vCPUs (AMD EPYC, Intel Xeon).", "r²SCAN relaxation in our DFT code, 128 runs (164 atoms): 151 to 1,107 s each on 16 vCPUs (AMD EPYC, Intel Xeon).", "HSE06 single point in our DFT code, 4 runs (164 atoms): 592 to 872 s each on 16 vCPUs (AMD EPYC, Intel Xeon)."]}